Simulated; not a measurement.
{"formula": "Ca2FeSn2", "space_group": "C2/m", "property": "electric field gradients and quadrupole couplings", "method": {"name": "r²SCAN", "program": "dft", "known_error": "In our tests on 74 crystals, none a known magnet or with a U, 83 quadrupole couplings lay typically 10% from the measured ones, but small ones can be far off, and in four salts with nearly degenerate d orbitals Fe's Mössbauer splittings were mostly 1.6 to 3 times too large."}, "notes": ["The gradients are for atoms at rest. Vzz is the tensor's principal value of largest size. A coupling is the size of eQVzz/h, for the isotope's tabulated quadrupole moment Q (Stone, IAEA, INDC(NDS)-0833, 2021). A site's number counts its element's sites in the structure's order.", "Spin–orbit coupling is left out, which can move the gradients at and beside Sn. In our tests it moved some heavy elements' by next to nothing, and Bi's in Bi₂Se₃ by over half.", "The gradients are those of the magnetic state, whose order, uneven filling of the orbitals or slight distortion can give a site a gradient or an asymmetry that the structure's symmetry forbids. Where it makes a site's atoms differ, the largest is given. An NQR line leaves out the hyperfine field of that order, which would split it.", "The remaining notes are on the crystal's structure and ground state.", "r²SCAN puts the magnetic metals Cr, Fe and Co too low in energy beside many of their compounds, so one that has been made can seem unstable, most of all where that element is among its competing phases.", "A non-collinear magnetic order, of which none was calculated, may be lower.", "r²SCAN can give a metal moments that are too large, or that the real one lacks, and can choose the wrong order."], "caution": "Some of these results are doubtful; see the notes after them.", "values": {"sites": {"Ca1": {"Vzz_1e21_V_per_m2": 0.64, "asymmetry": 0.7, "Vzz_axis": "towards a neighbouring Fe", "isotope": "43Ca", "quadrupole_coupling_size_MHz": 0.634, "highest_NQR_line_MHz": 0.129}, "Ca2": {"Vzz_1e21_V_per_m2": -0.98, "asymmetry": 0.8, "Vzz_axis": "towards a neighbouring Sn", "isotope": "43Ca", "quadrupole_coupling_size_MHz": 0.968, "highest_NQR_line_MHz": 0.193}, "Fe": {"Vzz_1e21_V_per_m2": 2.27, "asymmetry": 0.71}, "Sn1": {"Vzz_1e21_V_per_m2": 16.8, "asymmetry": 0.84}, "Sn2": {"Vzz_1e21_V_per_m2": 18.7, "asymmetry": 0.17}}}, "structure": {"cell": {"a": 11.369, "b": 4.691, "c": 11.091, "beta": 118.74}, "sites": [["Ca", "4i", 0.002, 0, 0.3333], ["Ca", "4i", 0.1825, 0, 0.1037], ["Fe", "4i", 0.2795, 0, 0.6387], ["Sn", "4i", 0.345, 0, 0.4299], ["Sn", "4i", 0.4851, 0, 0.1257]], "relaxed_in": "r²SCAN", "starting_structure": "a guess, made by putting other elements into a known structure and scaling its cell"}, "ground_state": {"method": "r²SCAN", "program": "dft", "energy_above_hull_meV_per_atom": 149, "magnetic_order": "antiferromagnetic"}, "notes_on_the_results": {"notes": ["At Fe, Sn1 and Sn2, a coarser mesh of k-points may change the gradient by up to a quarter, or by 0.04 × 10²¹ V/m² where it is small.", "Where the asymmetry is near 1, Vzz's sign and axis say little.", "The remaining notes are on the crystal's structure and ground state.", "In its magnetic order, a distortion strains the crystal by up to 0.3% and shifts atoms by up to 0.02 Å, which is averaged out in the structure that is given."]}, "run_times": {"this_property": ["r²SCAN single point with electric field gradients, 2 runs (20 atoms, spin-polarised): 2.7 min (192 k-points) and 5.2 min (396 k-points) on 16 vCPUs (AMD EPYC)."]}}